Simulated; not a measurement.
{"formula": "YSc2Hf", "space_group": "C2/m", "property": "orbital make-up of the electronic states", "method": {"name": "r²SCAN, with Löwdin's projections of the states", "program": "our DFT code", "known_error": "In our tests on 61 crystals, our DFT code and VASP agreed within 0.05 eV on a centre and 1 point on a share nine times in ten, but another choice of orbitals often changes a share by 10 to 60% of itself, and typically moves a centre by 0.1 eV, or by 0.3 for an early metal's d and 0.7 for a metal's p."}, "notes": ["Our DFT code projects the states on free atoms' orbitals, made orthogonal by Löwdin's method, and our own script averages over energy, so counts and shares are approximate.", "A shell's centre is the mean energy of the middle 80% of its filled states, over all its element's atoms, and its marks are the means around their 10% and 90% points. Its count includes its share of the bonds, so a formally empty shell has one too.", "Energies are from the Fermi level, and states are counted down to −17 eV. A shell may have gaps between its marks, so its centre is a mean and needn't be a level. Weight in a distant band can pull a mark far out, and the centre too.", "Densities of states are of both spins, and are converged to about 5%, except beside narrow peaks and in dips. Those at the Fermi level are averaged over about 0.1 eV, so beside a steep edge they take in its tail.", "The rest of the states lies in shells that aren't named, such as most elements' outer s, or in no orbital, as between the atoms. Most metals' empty p shells aren't projected on, so their neighbours' counts and shares take in part of that weight.", "The d shells of Y and Sc are wide enough to take in part of the neighbours' states, so their weight in the filled states and at the Fermi level can be too high.", "These states are calculated without spin–orbit coupling, which would split Hf 5d."], "caution": "The crystal's structure or ground state is in some doubt; see the notes after the results.", "structure": {"cell": {"a": 15.274, "b": 3.321, "c": 8.354, "beta": 95.26}, "sites": [["Y", "4i", 0.1417, 0, 0.4378], ["Sc", "4i", 0.2358, 0, 0.8325], ["Sc", "4i", 0.4573, 0, 0.254], ["Hf", "4i", 0.0904, 0, 0.0629]], "relaxed_in": "r²SCAN", "starting_structure": "a calculated one from the Alexandria database"}, "values": {"filled_shells": {"Y 4d": {"electrons_per_atom": 2.2, "centre_eV": -1.04, "lower_mark_eV": -2.3, "upper_mark_eV": -0.2}, "Sc 3d": {"electrons_per_atom": 1.7, "centre_eV": -0.97, "lower_mark_eV": -2.2, "upper_mark_eV": -0.2}, "Hf 5d": {"electrons_per_atom": 3.2, "centre_eV": -1.22, "lower_mark_eV": -2.4, "upper_mark_eV": -0.3}}, "states_at_the_fermi_level_per_eV_per_atom": 0.99, "mean_states_per_eV_per_atom_in_ranges_from_the_fermi_level": {"−1.5 to 0 eV": 1.21, "−0.3 to 0 eV": 1.14, "0 to 0.3 eV": 1.07, "0 to 1.5 eV": 1.41}, "shares_at_the_fermi_level_percent": {"Sc 3d": 42, "Y 4d": 24, "Hf 5d": 19, "the rest": 15}, "states_at_the_fermi_level_per_eV_per_atom_of_its_element": {"Y 4d": 0.97, "Sc 3d": 0.83, "Hf 5d": 0.75}}, "ground_state": {"method": "r²SCAN", "program": "our DFT code", "energy_above_hull_meV_per_atom": 79, "magnetic_order": "antiferromagnetic", "kind_of_order_is_decided_in_this_method": false}, "notes_on_the_results": {"notes": ["Within 1.5 eV of the Fermi level the density of states, per eV and atom and averaged over about 0.1 eV, is highest (2.06) at the upper end of that range. Within 1.5 eV of the Fermi level it is lowest (0.96) at −1.00 eV.", "The remaining notes are on the crystal's structure and ground state.", "The magnetic order is undecided, since the lowest states are too close to rank with confidence. DFT often gives a metal weak moments that the real one lacks, so this one's may not be real."]}, "run_times": {"this_property": ["Our DFT code, r²SCAN single point with density of states, 2 runs (16 atoms, 363 k-points, 1,600-point k-mesh for the density of states, spin-polarised): 9.3 to 17 min each on 16 vCPUs (AMD EPYC)."]}}